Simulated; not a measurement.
{"formula": "K2Tl3InCl6", "space_group": "C2/m", "property": "orbital make-up of the electronic states", "method": {"name": "r²SCAN+rVV10, with Löwdin's projections of the states", "program": "our DFT code", "known_error": "In our tests on 61 crystals, our DFT code and VASP agreed within 0.05 eV on a centre and 1 point on a share nine times in ten, but another choice of orbitals often changes a share by 10 to 60% of itself, and typically moves a centre by 0.1 eV, or by 0.3 for an early metal's d and 0.7 for a metal's p."}, "notes": ["Our DFT code projects the states on free atoms' orbitals, made orthogonal by Löwdin's method, and our own script averages over energy, so counts and shares are approximate.", "A shell's centre is the mean energy of the middle 80% of its filled states, over all its element's atoms, and its marks are the means around their 10% and 90% points. Its count includes its share of the bonds, so a formally empty shell has one too.", "Energies are from the valence-band top, and states are counted down to −17 eV. A shell may have gaps between its marks, so its centre is a mean and needn't be a level. Weight in a distant band can pull a mark far out, and the centre too.", "The shares of the highest filled and the lowest empty state are means over any states that are degenerate with them. Those within 0.3 eV can differ, since a flatter band nearby can outweigh that state.", "The rest of the states lies in shells that aren't named, such as most elements' outer s, or in no orbital, as between the atoms. Most metals' empty p shells aren't projected on, so their neighbours' counts and shares take in part of that weight.", "These states are calculated without spin–orbit coupling, which would split In 5p and Tl 6p.", "The remaining notes are on the crystal's structure and ground state.", "Without spin–orbit coupling, the gap in r²SCAN+rVV10 of a halide of Tl or Pb is typically about 10% too narrow.", "With spin–orbit coupling a gap in r²SCAN+rVV10 is usually too narrow, so it needn't be nearer the real one than the gap without."], "values": {"filled_shells": {"K 3p": {"electrons_per_atom": 6.0, "centre_eV": -12.83, "lower_mark_eV": -12.9, "upper_mark_eV": -12.8}, "Tl 6s": {"electrons_per_atom": 1.9, "centre_eV": -4.03, "lower_mark_eV": -5.3, "upper_mark_eV": -1.3}, "Tl 6p": {"electrons_per_atom": 0.8, "centre_eV": null, "lower_mark_eV": null, "upper_mark_eV": -2.4}, "In 5s": {"electrons_per_atom": 1.9, "centre_eV": -2.25, "lower_mark_eV": -4.6, "upper_mark_eV": -0.3}, "In 5p": {"electrons_per_atom": 0.8, "centre_eV": null, "lower_mark_eV": null, "upper_mark_eV": -2.0}, "Cl 3p": {"electrons_per_atom": 5.6, "centre_eV": -2.64, "lower_mark_eV": -4.0, "upper_mark_eV": -1.6}}, "shares_within_0.3_eV_of_the_valence_band_top_percent": {"Cl 3p": 46, "In 5s": 40, "Tl 6s": 9, "Tl 6p": 3, "the rest": 2}, "shares_within_0.3_eV_of_the_conduction_band_bottom_percent": {"Tl 6p": 48, "In 5p": 33, "Cl 3p": 4, "Tl 6s": 1, "the rest": 14}, "shares_of_the_highest_filled_state_percent": {"Cl 3p": 48, "In 5s": 40, "Tl 6s": 10, "Tl 6p": 1, "the rest": 1}, "shares_of_the_lowest_empty_state_percent": {"Tl 6p": 49, "In 5p": 34, "Cl 3p": 2, "the rest": 14}}, "structure": {"cell": {"a": 19.467, "b": 4.437, "c": 8.98, "beta": 103.28}, "sites": [["K", "4i", 0.3324, 0, 0.1647], ["Tl", "2a", 0, 0, 0], ["Tl", "4i", 0.3346, 0, 0.6662], ["In", "2c", 0, 0, 0.5], ["Cl", "4i", 0.1681, 0, 0.5936], ["Cl", "4i", 0.1688, 0, 0.0795], ["Cl", "4i", 0.495, 0, 0.2494]], "relaxed_in": "r²SCAN+rVV10", "starting_structure": "a calculated one from the Alexandria database"}, "ground_state": {"method": "r²SCAN+rVV10", "program": "our DFT code", "energy_above_hull_meV_per_atom": 46, "magnetic_order": "none"}, "notes_on_the_results": {"notes": ["Part of Tl 6p lies far down, among the s bands, which pull its lower mark down to −14.9 eV, and can pull its centre too, which comes out at −5.10 eV, so neither is given as a value.", "Part of In 5p lies far down, among the s bands, which pull its lower mark down to −15.0 eV, and can pull its centre too, which comes out at −4.99 eV, so neither is given as a value.", "The highest energy at which K 3p holds most of the states is −12.71 eV, and the next band begins 2.05 eV above that."]}, "run_times": {"this_property": ["Our DFT code, r²SCAN+rVV10 single point with density of states (12 atoms, 108 k-points, 1,183-point k-mesh for the density of states): 63 s on 16 vCPUs (Intel Xeon)."]}}